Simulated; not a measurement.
{"formula": "Ba2Au5Ge", "space_group": "Imm2", "property": "plasma frequency and Fermi velocity", "method": {"name": "r²SCAN", "program": "The DFT code and BoltzTraP2 26.3.1", "known_error": "In our tests on 28 metals, its plasma frequencies missed the measured ones by 13% in the median and were mostly too high, most of all in the magnets Fe and FeSn, at 1.7 and 2.6 times the measured."}, "notes": ["BoltzTraP2 interpolated the bands from 428 irreducible k-points. The sums over the Fermi surface are at 300 K, without spin–orbit coupling. The plasma frequency is Drude's, unscreened. All electrons are taken to have one mean free path λ, which isn't calculated. Correlations that make electrons heavier are left out."], "structure": {"cell": {"a": 6.565, "b": 6.945, "c": 9.641}, "sites": [["Ba", "2a", 0, 0, 0], ["Ba", "2a", 0, 0, 0.4402], ["Au", "2b", 0, 0.5, 0.5898], ["Au", "8e", 0.2203, 0.216, 0.7208], ["Ge", "2b", 0, 0.5, 0.3229]], "relaxed_in": "r²SCAN", "starting_structure": "a calculated one from the Alexandria database"}, "values": {"plasma_frequency_eV": 2.81, "rms_fermi_velocity_1e5_m_per_s": 4.96, "resistivity_times_mean_free_path_1e-16_ohm_m2": 33.5, "lowest_plasma_frequency_eV": 1.83, "highest_plasma_frequency_eV": 3.58, "resistivity_times_mean_free_path_along_best_axis_1e-16_ohm_m2": 23.3, "resistivity_times_mean_free_path_along_worst_axis_1e-16_ohm_m2": 65.5}, "ground_state": {"method": "r²SCAN", "program": "dft", "energy_above_hull_meV_per_atom": 80, "magnetic_order": "none"}, "notes_on_the_results": {"notes": ["The plasma frequency is 3.58 eV along a, 2.74 along b and 1.83 along c, with a root mean square of 2.81. On their own k-mesh, these sums have 0.34 states per eV and atom at the Fermi level.", "The resistivity times λ is 23.3 × 10⁻¹⁶ Ω m² along a, 31.8 along b and 65.5 along c, with a harmonic mean of 33.5."]}, "run_times": {"this_property": ["r²SCAN single point with band energies (8 atoms, 192 k-points, bands at 64 k-points): 59 s on 4 vCPUs (Intel Xeon).", "r²SCAN single point with band energies, 4 runs (8 atoms, 192 k-points): from 19 s (bands at 171 k-points) to 34 s (bands at 428 k-points) on 16 vCPUs (AMD EPYC), summing to 1.7 min.", "BoltzTraP2, band interpolation and Boltzmann transport, 3 runs (8 atoms, 5 bands): from 4 s (64 irreducible k-points) to 4 s (428 irreducible k-points) on 4 vCPUs (AMD EPYC), summing to 12 s.", "Together these used 31 vCPU-minutes."]}}